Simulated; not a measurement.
{"formula": "LiCaVO4", "space_group": "Cmcm", "property": "phonon spectrum", "method": {"name": "harmonic phonons by finite displacements in r²SCAN", "program": "The DFT code for the forces and phonopy 4.13 for the dynamical matrices, with our own scripts for the force constants, their interpolation and the sums", "known_error": "In our tests of r²SCAN on insulators without moments, the highest optical frequency at Γ, without any longitudinal shift, was typically 1.3% from the measured one (91 crystals) and the entropy at 298 K 1.2% (62), with nine in ten within about 6 and 4%, but one soft polar mode was 30% too low. Those tests had phonopy's usual interpolation, and not this one, which hasn't been tested against measurement. It's least sure for the softest sound waves, which it can make too stiff or too soft, and so for the displacements, above all in layers, chains or molecules."}, "notes": ["The force constants are from frozen waves at 6 distinct wavevectors, on a superlattice that is at least 10 Å across.", "The LO–TO splitting is from Born charges and ε∞ found by perturbation theory with r²SCAN.", "The optical frequencies at Γ are without the shift of the longitudinal modes.", "The sums over the modes are given whether or not the crystal survives to each temperature, and leave out anharmonicity and thermal expansion.", "An instability between the calculated wavevectors could be missed, as could a weak one to a uniform strain.", "The Debye temperature is that of a Debye spectrum with the same mean frequency, and can lie far from the usual one, which rests on the sound waves.", "Wavevectors q are in the reciprocal axes of the conventional cell. After ≡ comes the shortest equivalent one.", "The remaining notes are on the crystal's structure and ground state.", "In a chromate or an alkali metal's vanadate, the gap in r²SCAN can be too wide, as four were by 15 to 23% in our tests."], "values": {"has_imaginary_modes": false, "highest_frequency_cm-1": 942, "optical_frequencies_at_gamma_cm-1": [102, 134, 141, 146, 154, 185, 198, 203, 212, 237, 242, 251, 257, 285, 290, 307, 314, 334, 336, 345, 357, 366, 369, 370, 388, 396, 406, 410, 438, 449, 457, 757, 760, 794, 806, 823, 868, 877, 890], "highest_longitudinal_frequency_at_gamma_cm-1": 942, "frequencies_at_zone_boundary_cm-1": {"q = (1, 0, 0) ≡ (0, 1, 0)": [58, 72, 113, 114, 123, 132, 142, 174, 175, 183, 199, 208, 228, 228, 242, 249, 270, 283, 299, 307, 324, 341, 341, 357, 362, 373, 385, 399, 404, 406, 412, 460, 461, 472, 770, 773, 843, 848, 848, 864, 872, 920], "q = (0, 0, 1/2)": [87, 87, 103, 103, 136, 136, 140, 140, 208, 208, 226, 226, 240, 240, 240, 240, 272, 272, 307, 307, 342, 342, 361, 361, 364, 364, 388, 388, 393, 393, 443, 443, 464, 464, 758, 758, 796, 796, 866, 866, 925, 925], "q = (1, 0, 1/2) ≡ (0, 1, 1/2)": [90, 90, 102, 102, 154, 154, 159, 159, 201, 201, 208, 208, 225, 225, 240, 240, 268, 268, 292, 292, 342, 342, 346, 346, 383, 383, 388, 388, 398, 398, 426, 426, 476, 476, 771, 771, 842, 842, 876, 876, 882, 882], "q = (1/2, 1/2, 0)": [92, 103, 104, 108, 127, 133, 148, 172, 189, 189, 217, 218, 222, 242, 248, 252, 268, 281, 297, 328, 331, 335, 343, 359, 368, 373, 385, 395, 403, 405, 422, 438, 442, 472, 772, 790, 796, 851, 853, 858, 877, 911], "q = (1/2, 1/2, 1/2)": [114, 114, 132, 132, 155, 155, 164, 164, 177, 177, 210, 210, 232, 232, 256, 256, 275, 275, 298, 298, 335, 335, 350, 350, 379, 379, 388, 388, 399, 399, 418, 418, 464, 464, 783, 783, 817, 817, 864, 864, 897, 897]}, "dispersion_cm-1": {"(ζ, 0, 0)": {"ζ = 0": [0, 0, 0, 102, 134, 141, 154, 162, 185, 198, 203, 212, 237, 251, 256, 257, 285, 307, 314, 334, 336, 345, 357, 366, 366, 369, 370, 388, 396, 406, 410, 438, 449, 457, 757, 794, 806, 823, 868, 877, 890, 893], "ζ = 1/2*": [69, 97, 103, 128, 134, 145, 147, 156, 172, 182, 218, 223, 233, 246, 250, 260, 269, 286, 295, 326, 337, 338, 342, 343, 369, 373, 388, 390, 402, 406, 411, 444, 444, 472, 773, 782, 817, 845, 863, 865, 866, 902], "ζ = 1": [58, 72, 113, 114, 123, 132, 142, 174, 175, 183, 199, 208, 228, 228, 242, 249, 270, 283, 299, 307, 324, 341, 341, 357, 362, 373, 385, 399, 404, 406, 412, 460, 461, 472, 770, 773, 843, 848, 848, 864, 872, 920]}, "(0, ζ, 0)": {"ζ = 0": [0, 0, 0, 102, 134, 141, 146, 154, 185, 198, 203, 212, 237, 242, 257, 285, 290, 298, 307, 316, 334, 336, 345, 357, 369, 370, 383, 388, 396, 406, 424, 438, 457, 477, 757, 760, 806, 823, 843, 868, 890, 942], "ζ = 1/2*": [45, 46, 96, 120, 136, 136, 150, 158, 177, 181, 194, 199, 235, 242, 254, 264, 280, 286, 303, 305, 331, 336, 341, 361, 368, 379, 386, 396, 398, 407, 414, 456, 460, 466, 760, 769, 827, 833, 845, 868, 877, 933], "ζ = 1": [58, 72, 113, 114, 123, 132, 142, 174, 175, 183, 199, 208, 228, 228, 242, 249, 270, 283, 299, 307, 324, 341, 341, 357, 362, 373, 385, 399, 404, 406, 412, 460, 461, 472, 770, 773, 843, 848, 848, 864, 872, 920]}, "(0, 0, ζ)": {"ζ = 0": [0, 0, 0, 102, 134, 146, 149, 154, 185, 198, 210, 212, 237, 242, 251, 257, 285, 290, 313, 314, 336, 345, 357, 365, 366, 369, 370, 388, 396, 410, 438, 449, 457, 462, 757, 760, 794, 806, 868, 877, 890, 940], "ζ = 1/4*": [41, 53, 82, 129, 129, 131, 143, 148, 183, 199, 225, 236, 237, 243, 245, 246, 261, 288, 309, 316, 343, 344, 350, 363, 365, 376, 377, 379, 395, 408, 431, 456, 459, 463, 757, 759, 794, 803, 868, 869, 905, 937], "ζ = 1/2": [87, 87, 103, 103, 136, 136, 140, 140, 208, 208, 226, 226, 240, 240, 240, 240, 272, 272, 307, 307, 342, 342, 361, 361, 364, 364, 388, 388, 393, 393, 443, 443, 464, 464, 758, 758, 796, 796, 866, 866, 925, 925]}}, "density_of_states": {"bin_width_cm-1": 50, "percent_of_modes": [0, 4, 11, 10, 10, 10, 10, 14, 7, 5, 0, 0, 0, 0, 0, 5, 4, 7, 2]}, "mean_frequency_cm-1": 384, "mean_frequency_by_element_cm-1": {"Li": 330, "Ca": 226, "V": 419, "O": 428}, "debye_temperature_of_the_mean_frequency_K": 736, "widest_gap_cm-1": 271, "branch_groups": [{"branches": 34, "range_cm-1": [0, 486], "kinetic_energy_percent": {"O": 53, "Ca": 18, "Li": 17, "V": 12}}, {"branches": 8, "range_cm-1": [757, 942], "kinetic_energy_percent": {"O": 74, "V": 25}}], "zero_point_energy_meV_per_atom": 71.4, "vibrational_free_energy_meV_per_atom": {"50 K": 71, "100 K": 70, "200 K": 62, "298 K": 46, "600 K": -37, "1000 K": -201}, "vibrational_entropy_J_per_K_mol_atoms": {"50 K": 0.9, "100 K": 4.1, "200 K": 11.9, "298 K": 18.6, "600 K": 33.2, "1000 K": 45.2}, "isochoric_heat_capacity_J_per_K_mol_atoms": {"50 K": 2.3, "100 K": 7.5, "200 K": 14.9, "298 K": 18.6, "600 K": 22.8, "1000 K": 24.1}, "isochoric_specific_heat_at_298_K_J_per_g_K": 0.803, "mean_on_site_force_constant_N_per_m": {"Li": 49, "Ca": 143, "V": 815, "O": 235}, "rms_displacement_along_one_axis_at_298_K_Å": {"Li": 0.13, "Ca": 0.087, "V": 0.076, "O": 0.099}, "rms_displacement_along_one_axis_at_0_K_Å": {"Li": 0.091, "Ca": 0.048, "V": 0.039, "O": 0.061}, "rms_displacement_by_axis_at_298_K_Å": {"Li": {"a": 0.152, "b": 0.111, "c": 0.124}, "Ca": {"a": 0.09, "b": 0.095, "c": 0.076}, "V": {"a": 0.071, "b": 0.075, "c": 0.081}, "O": {"a": 0.101, "b": 0.099, "c": 0.097}}}, "structure": {"cell": {"a": 5.996, "b": 9.018, "c": 6.597}, "sites": [["Li", "4c", 0, 0.3443, 0.25], ["Ca", "4a", 0, 0, 0], ["V", "4c", 0, 0.638, 0.25], ["O", "8f", 0, 0.2584, 0.536], ["O", "8g", 0.2268, 0.5182, 0.25]], "relaxed_in": "r²SCAN", "starting_structure": "a calculated one, made by putting other elements into a structure from the Materials Project or the Crystallography Open Database and relaxing it with the learned potential PET-OMat"}, "ground_state": {"method": "r²SCAN", "program": "dft", "energy_above_hull_meV_per_atom": 19, "magnetic_order": "none"}, "notes_on_the_results": {"notes": ["For the interpolation, each force constant, apart from the dipoles' part, which is summed by Ewald's method, is shared among its pair's periodic images, with weights that fall as the seventh power of their distance, and the shares are then adjusted to meet Born and Huang's conditions of rotational invariance and zero stress. That leaves the modes at the superlattice's own wavevectors as they were calculated.", "The zone's boundary is listed only where a wave doubles the cell. The softest mode there has 44% of its kinetic energy on O, 34% on V and 16% on Ca, and moves the atoms mostly along c.", "The dispersion's lines are in the reciprocal axes of the conventional cell, and run from Γ up to the wave that doubles the primitive cell. A point with * is interpolated, which is least sure for the lowest branches, and can make a real mode imaginary, or an imaginary one real. At ζ = 0 the longitudinal modes have their shift for that direction.", "The remaining notes are on the crystal's structure and ground state.", "The crystal lies 19 meV per atom above another structure of this formula, one from our own calculations in space group P2_1/c."]}, "run_times": {"this_property": ["r²SCAN single point, 17 runs (14 atoms, 64 k-points): 10 to 30 s each on 4 vCPUs (Intel Xeon), summing to 5.6 min.", "r²SCAN single point, 47 runs (28 atoms, 32 k-points): 5 to 43 s each on 16 vCPUs, summing to 12 min.", "r²SCAN DFPT permittivity and Born charges with their ground state (14 atoms, 48 k-points, further k-points of its own for the field's response): 12 s on 16 vCPUs (Intel Xeon).", "phonopy, phonon spectrum and thermal properties from given force constants (14 atoms): 3 s on 4 vCPUs (AMD EPYC).", "phonopy, phonon spectrum and thermal properties from given force constants (14 atoms): 19 s on 1 vCPU (Intel Xeon).", "phonopy, phonon density of states from given force constants (14 atoms): 6 s on 1 vCPU (Intel Xeon).", "phonopy, phonon dispersion from given force constants (14 atoms): 1 s on 1 vCPU (Intel Xeon).", "Together these used 3.6 vCPU-hours."]}}